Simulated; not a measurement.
{"step": "Ni(CH2CHCH2)(Cp)* → Ni(cyclo[CCHCHCHCH])(CH2CHCH2)* + H*", "covered_by": "Ni*, 24 in the cell, or 22.9 a nm²", "abbreviations": {"Cp": "cyclopentadienyl, C5H5"}, "face": "δ-Ni₂Si(100)", "about": "Part of a network of reactions for the thermal atomic layer deposition of Ni2Si on itself. The slab was cut from the crystal at rev-vdW-DF2's lattice (a = 5.016, b = 3.715, c = 7.040 Å), and is 6.9 Å thick, with its lowest 44% of atoms held and Ni outermost. In rev-vdW-DF2 it had the lowest surface energy, by only 1 to 3%, of 57 endings of 9 low-index faces that aren't polar, each in its smallest cell, at chemical potentials midway between those of the film's equilibria with its two neighbouring solids. In rev-vdW-DF2's tests of this slab with Cl, CO and an adatom, a finer k-mesh than the energies' moved an energy of adsorption by up to 0.007 eV (0.5%), a wider cell (where the site was the same) by 0.009 eV (0.7%), and more held layers by 0.07 eV (5.0%), where the percentages are of those energies' mean size. The film is taken to be this form of the crystal, though it may grow in another, or be amorphous.", "method": "Plane-wave PAW DFT in our DFT code. rev-vdW-DF2 made the structures and vibrations, from starts that learned potentials proposed, and r²SCAN+rVV10, optB88-vdW and RPBE are single points on those structures. optB88-vdW is close kin to rev-vdW-DF2, so their agreement shows little. RPBE has no dispersion, so it binds large fragments too weakly, to the slab and to each other. A star marks what is adsorbed. Energies are electronic, with no zero-point energy unless they say so. PET-MAD ran with D3 dispersion. The slab is Ni48Si24, with its lowest 32 atoms held, in a cell of 1.05 nm² by 25 Å, with a dipole correction. Its k-mesh is 2×2 shifted for structures and 3×3 for energies, which are extrapolated from a Gaussian smearing of 0.2 eV. Each energy had a search for lower electronic states. rev-vdW-DF2's also tested for a magnet, and the other methods have spin only where it found one. In a bond or a structure the slab's atoms are marked (s) and the layer's (l), and z is from the slab's highest atom under the layer alone. Atoms count as bonded within 1.22 times the sum of their covalent radii plus 0.1 Å, and hollows of different stacking aren't told apart. Wavenumbers are with the slab held still, so by the reduced mass the stretch of a bond to one of its atoms is too low, by up to about half where that atom is much the lighter. The layer is held still too, so the stretch of a heavy atom's bond to one of its light atoms can be several times too low. The layer serves as the surface. Its atoms stay near their places in the lowest arrangement found in which all touch the slab, and none of the slab's moves by over about 1.8 Å. Each energy is taken against that layer alone. Whatever the equation names is added to the whole layer. Whether such a layer would form, or last at a process's temperature, isn't tested here. Each reactant and product is at its lowest found, in a cell of its own with the whole layer.", "the_layer_alone_in_rev-vdW-DF2": {"copies_by_their_bonds": {"Ni to 1 Ni": 8, "Ni to 3 Ni and 2 Si": 4, "Ni to 3 Ni": 4, "Ni to 1 Ni and 1 Si": 4, "Ni to 4 Ni and 1 Si": 4}, "contacts_of_bonding_length_between_copies": {"Ni–Ni": 72}}, "search": "The learned potential PET-MAD began 18 scans and 40 guesses with the bonds half made, and refined the lowest. DFT tried 3 of its lowest paths, and a lower one may exist. Moves between sites are taken to be faster than the step.", "known_errors": ["Against 15 barriers of small molecules on Ru, Rh, Ir and NiAl, derived from measurements (three are those of functionals that match molecular beams, one of them RPBE), the mean absolute error was 0.41 eV (46% of the mean size) in rev-vdW-DF2, 0.50 (55%) in r²SCAN+rVV10, 0.35 (39%) in optB88-vdW and 0.16 (18%) in RPBE. On average rev-vdW-DF2 put the 7 from the gas 0.56 eV (77%) too low, the 5 splittings on the surface 0.29 eV (31%) too low and the 3 recombinations 0.28 eV (22%) too high. In rev-vdW-DF2, 29 differences between them of over 0.2 eV (0.87 on average) were 58% off, and 86% had the right sign. So rev-vdW-DF2 missed our pass mark (0.2 eV and 25%, with differences under 50% off and 85% right in sign). RPBE met it. Trends between faces are barely tested. No measured case had a halogen, a precursor or a large ligand, or was on Mo or a silicide.", "In all 26 whole reactions that were checked against tabulated enthalpies (of metal halides, carbonyls and RuO₄), all four methods put the way from the gaseous precursor to the film too far uphill, by a mean 1.6 to 1.9 eV a molecule (47% to 57% of the mean size). Their spread doesn't show this error, and how it's shared among the steps is unknown.", "That check is of clean faces. Among spectators only two values were checked, water's binding among O on Ru and CO's barrier to burning among O on Rh (with 0.44 of a layer, against the measured 0.5), and the mean absolute error was 0.18 eV (20% of the mean size) in rev-vdW-DF2, 0.33 (37%) in r²SCAN+rVV10, 0.18 (21%) in optB88-vdW and 0.27 (30%) in RPBE. These are too few for a pass.", "A lower arrangement may exist. A fragment that is no step's reactant has seldom had such a start.", "Of 161 random states and tops on covered faces, a search twice as long from another seed found one lower by over 0.1 eV for 29 (18%), by 1.12 eV at most, and only a higher one for 25. It found one for 1 of the 2 that had none.", "In 14 random cases with no spin in the narrower cells, VASP's r²SCAN+rVV10 gave the saddles' heights over their two ends within 0.008 eV of this program's on average (1.0% of their mean size), and 0.04 eV at worst."], "outcome": "The top is a saddle that was converged on DFT's forces, with a negative curvature along its mode. DFT relaxations from its two sides gave the structures before and after it. Those could stop at 0.05 eV/Å, so either may be a shelf and no true minimum.", "top_above_the_reactants_eV": {"covered": {"rev-vdW-DF2": 0.71, "r²SCAN+rVV10": 0.7, "optB88-vdW": 0.77, "RPBE": 0.75, "range": "0.07 eV, 10% of their mean size (0.07 eV without RPBE)"}, "clean": {"rev-vdW-DF2": 1.43, "r²SCAN+rVV10": 1.39, "optB88-vdW": 1.5, "RPBE": 1.56}}, "top_above_the_free_molecule_eV": {"covered": {"rev-vdW-DF2": -3.26, "r²SCAN+rVV10": -3.34, "optB88-vdW": -3.06, "RPBE": -0.91, "range": "2.43 eV, 92% of their mean size (0.28 eV without RPBE)", "signs": "agree"}, "clean": {"rev-vdW-DF2": -1.83, "r²SCAN+rVV10": -2.17, "optB88-vdW": -1.6, "RPBE": 0.26}}, "rise_of_the_top_from_the_clean_face_eV": {"rev-vdW-DF2": -1.43, "r²SCAN+rVV10": -1.17, "optB88-vdW": -1.46, "RPBE": -1.17, "range": "0.29 eV, 22% of their mean size (0.29 eV without RPBE)", "signs": "agree"}, "rates": {"about": "By transition-state theory, at kT/h over the highest in free energy of the top and the two sides, with no tunnelling, diffusion or count of equivalent paths. Where two fragments meet, a constant is per site, and is to be multiplied by both coverages. The adsorbate's atoms vibrate harmonically on a rigid slab, with imaginary modes and those under 50 cm⁻¹ raised to that, which understates the entropy of what is loosely bound. They leave out the layer's own vibrations and the entropy of its arrangements. The products apart have no energy here, so no rise to them is counted.", "°C": [200, 300, 400], "forward": {"rev-vdW-DF2_zero_point_change_to_the_top_eV": -0.11, "rev-vdW-DF2_prefactor_over_the_top_at_300_°C_per_s": "3.9e+12", "log10_rate_constant_per_s": {"rev-vdW-DF2": [6.2, 7.3, 8.1], "r²SCAN+rVV10": [6.2, 7.4, 8.2], "optB88-vdW": [5.5, 6.8, 7.7], "RPBE": [5.8, 7.0, 7.9], "range": [0.7, 0.6, 0.5], "range_without_RPBE": [0.7, 0.6, 0.5]}}, "from_the_gas": {"about": "Of an ideal gas that is trapped at every collision, and then either leaves or takes this step, on 15 sites a nm².", "collisions_per_site_and_s_at_10_Pa": [6300.0, 5700.0, 5300.0], "log10_chance_per_collision": {"rev-vdW-DF2": [0.0, 0.0, 0.0], "r²SCAN+rVV10": [0.0, 0.0, 0.0], "optB88-vdW": [0.0, 0.0, 0.0], "RPBE": [0.0, 0.0, 0.0], "range": [0.0, 0.0, 0.0], "range_without_RPBE": [0.0, 0.0, 0.0]}}}, "in_rev-vdW-DF2": {"apart": {"Ni(CH2CHCH2)(Cp)*": "Ni to 5 Ni; C to 2 Ni (×2); C to 1 Ni (×5)", "H*": "H to 3 Ni"}, "along_the_path": {"before": {"eV_against_the_top_on_the_structures_mesh": -0.49, "parting_C10–H11_Å": 1.12, "bonded": "Ni to 5 Ni; C to 2 Ni (×2); H to 1 Ni; C to 1 Ni (×3)"}, "top": {"eV_against_the_top_on_the_structures_mesh": 0.0, "parting_C10–H11_Å": 1.65, "bonded": "Ni to 5 Ni; C to 2 Ni (×3); H to 1 Ni (×2); C to 1 Ni (×2)"}, "after": {"eV_against_the_top_on_the_structures_mesh": -0.27, "parting_C10–H11_Å": 2.48, "bonded": "Ni to 5 Ni; C to 2 Ni (×3); H to 1 Ni; H to 2 Ni; C to 1 Ni (×2)"}}, "at_the_top": {"bonds_to_the_slab_Å": {"Ni1–Ni(l)": [2.4, 2.45, 2.45, 2.48, 2.52], "C2–Ni(l)": [2.01, 2.05], "H4–Ni(l)": [1.75], "C10–Ni(l)": [1.86, 2.12], "H11–Ni(l)": [1.53], "C12–Ni(l)": [2.02, 2.22], "C14–Ni(l)": [2.07], "C18–Ni(l)": [2.04]}, "own_bonds_Å": {"C2–H4": 1.16, "Ni1–C5": 2.12, "C2–C5": 1.47, "Ni1–C7": 2.02, "C5–C7": 1.41, "C10–C12": 1.5, "C12–C14": 1.47, "Ni1–C16": 2.03, "C14–C16": 1.45, "C10–C18": 1.45, "C16–C18": 1.45}, "bader_charge_e": -0.67, "bader_charges_e": {"Ni1": 0.29, "C2": -0.24, "C5": -0.08, "C7": -0.13, "C10": -0.23, "C12": -0.2, "C14": -0.14, "C16": -0.11, "C18": -0.12}, "work_function_eV": {"the_layer_alone": 4.95, "with_it": 4.04}, "moment_of_the_cell_μB": {"the_layer_alone": 10.81, "with_it": 6.76}, "wavenumbers_cm-1": "906i 85 113 133 147 154 178 192 220 221 297 330 343 348 383 416 445 502 547 559 648 693 714 728 757 781 814 853 859 870 898 913 957 974 995 1015 1086 1097 1147 1156 1216 1243 1301 1311 1329 1360 1453 1704 2334 2592 2988 2999 3025 3050 3064 3079 3088", "structure_Å": "Ni1 0.00 0.00 3.41; C2 -3.01 -0.03 3.65; H3 -3.66 0.82 3.93; H4 -3.65 -0.99 3.70; C5 -1.82 -0.16 4.49; H6 -1.69 0.64 5.22; C7 -1.00 -1.30 4.60; H8 -1.30 -2.22 4.07; H9 -0.39 -1.46 5.49; C10 2.74 1.72 3.29; H11 4.24 2.40 3.18; C12 1.70 2.79 3.39; H13 2.08 3.85 3.58; C14 0.65 2.27 4.28; H15 -0.04 2.91 4.82; C16 1.09 0.99 4.81; H17 0.77 0.61 5.79; C18 2.39 0.68 4.24; H19 3.08 -0.05 4.67; Ni(l) 0.12 0.19 1.02; Ni(l) 0.60 -1.92 1.96; Ni(l) -1.95 0.61 2.07; Ni(l) -0.24 2.30 2.41; Ni(l) 2.21 -0.11 2.36; Ni(l) -3.63 -0.99 1.95; Ni(l) 3.99 1.55 1.92; Ni(l) 1.34 4.08 1.88"}}, "doubts": ["Some of these results are doubtful; see the notes after them."], "notes_on_the_results": {"doubts": ["Ni(CH2CHCH2)(Cp)* has a moment in r²SCAN+rVV10 that differs from rev-vdW-DF2's by over 2 μB, so that energy may include the slab's own magnetism.", "Ni(CH2CHCH2)(Cp)* has a ring that lies on the surface, and holds its Ni by only one carbon, so it's well on the way to splitting.", "In rev-vdW-DF2 2 of 6 starts of Ni(CH2CHCH2)(Cp)* didn't stay as they were. The lowest of those became Ni(Cp)* + CH2CHCH2*, 0.17 eV above the given state, which may be short-lived.", "Ni(CH2CHCH2)(Cp)* on the clean face has a ring that lies on the slab, and holds its Ni by only one carbon, so it's well on the way to splitting.", "H* has a moment in r²SCAN+rVV10 that differs from rev-vdW-DF2's by over 2 μB, so that energy may include the slab's own magnetism.", "The top has a moment in r²SCAN+rVV10 that differs from rev-vdW-DF2's by over 2 μB, so that energy may include the slab's own magnetism.", "The top had the program's warning on its electronic state: unconfirmed state.", "The layer alone has a moment in r²SCAN+rVV10 that differs from rev-vdW-DF2's by over 2 μB, so that energy may include the slab's own magnetism."]}, "run_times": ["a search for a fragment's layers with the learned potential PET-MAD (97 atoms): 2,556 s on 16 vCPUs (AMD EPYC).", "anneals by molecular dynamics, and relaxations with a learned potential, and not DFT (96 atoms): 114 s on one shared H100.", "relaxations with a learned potential, and not DFT (96 atoms): 1 s on one shared H100.", "rev-vdW-DF2 relaxation of a slab in our DFT code, 5 runs (96 atoms): 159 to 462 s each on 16 vCPUs (AMD EPYC).", "rev-vdW-DF2 single point on a slab in our DFT code, with a search for lower electronic states, 3 runs (96 atoms): 377 to 910 s each on 16 vCPUs (AMD EPYC, Intel Xeon).", "a search for a fragment's poses with the learned potential PET-MAD (115 atoms): 1,874 s on 16 vCPUs (AMD EPYC).", "a search for a step's saddles with the learned potential PET-MAD (115 atoms): 672 s on 16 vCPUs (AMD EPYC).", "rev-vdW-DF2 search for a saddle and its ends in our DFT code, with the learned potential PET-MAD choosing the steps (115 atoms): 2,695 s on 16 vCPUs (Intel Xeon).", "r²SCAN+rVV10 single point on a slab in our DFT code, with a search for lower electronic states (96 atoms): 1,243 s on 16 vCPUs (Intel Xeon).", "optB88-vdW single point on a slab in our DFT code, with a search for lower electronic states (96 atoms): 943 s on 16 vCPUs (Intel Xeon).", "RPBE single point on a slab in our DFT code, with a search for lower electronic states (96 atoms): 274 s on 16 vCPUs (AMD EPYC).", "rev-vdW-DF2 single point on a slab in our DFT code, with a search for lower electronic states (115 atoms): 843 s on 32 vCPUs (AMD EPYC).", "r²SCAN+rVV10 single point on a slab in our DFT code, with a search for lower electronic states (115 atoms): 509 s on 32 vCPUs (AMD EPYC).", "optB88-vdW single point on a slab in our DFT code, with a search for lower electronic states (115 atoms): 156 s on 32 vCPUs (AMD EPYC).", "RPBE single point on a slab in our DFT code, with a search for lower electronic states (115 atoms): 201 s on 32 vCPUs (AMD EPYC).", "rev-vdW-DF2 force constants of an adsorbate by finite differences in our DFT code, 4 runs (115 atoms): 1,166 to 3,230 s each on 16 vCPUs (AMD EPYC, Intel Xeon)."]}